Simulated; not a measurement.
{"formula": "ScRuRhAl", "space_group": "F-43m", "property": "relaxed structure and formation energy", "method": {"name": "r²SCAN", "program": "dft", "known_error": "On alloys and other crystals with few anions or none in our tests, it missed measured formation enthalpies by 0.05 eV per atom and volumes by 1.5% on average. Its competing phases and elements may have used any of our builds. Put on one zero, their energies agreed within 0.13 meV per atom in nine of ten, but about one magnetic run in fifty ended in another state."}, "notes": ["A learned potential took the relaxation's first steps, and DFT finished it. No distortion of lower symmetry was looked for, except any that an order of spins or orbitals brings, so the crystal may be unstable against one.", "The hull is built from a list of measured and predicted phases of these elements, in the same method. Most of those were relaxed by a learned potential and then loosely by DFT, which in a few left the potential's cell as it was.", "In our tests the cohesive energies of 22 transition metals missed by 0.4 eV per atom on average, and a compound carries its elements' errors in proportion.", "The states at the Fermi level are averaged over about 0.1 eV.", "The formation energy is relative to hcp Sc (ferromagnetic in r²SCAN, unlike the real metal; the moments lower that metal by about 40 meV per Sc atom), hcp Ru, fcc Rh and fcc Al.", "Our list of phases has no other structure of this formula, so none was compared."], "values": {"formation_energy_eV_per_atom": -0.898, "energy_above_hull_meV_per_atom": 26, "cohesive_energy_eV_per_atom": 5.74, "band_gap_eV": 0.0, "states_at_fermi_level_per_eV_per_atom": 0.58, "unenhanced_sommerfeld_coefficient_mJ_per_K2_per_mol_of_atoms": 1.36, "density_g_per_cm3": 7.76, "volume_Å3_per_atom": 14.77, "magnetic_order": "none", "dimensions_of_bonding": 3, "is_polar": false, "nearest_neighbours_Å": {"Ru–Al": 2.68, "Sc–Rh": 2.68, "Sc–Ru": 2.68}, "neighbours": {"Sc": "4 Ru at 2.68 Å, 4 Rh at 2.68 Å and 6 Al at 3.09 Å", "Ru": "4 Sc at 2.68 Å, 4 Al at 2.68 Å and 6 Rh at 3.09 Å", "Rh": "4 Sc at 2.68 Å, 4 Al at 2.68 Å and 6 Ru at 3.09 Å", "Al": "4 Ru at 2.68 Å, 4 Rh at 2.68 Å and 6 Sc at 3.09 Å"}, "lowest_mixture_of_other_formulas": [{"formula": "RuRhAl2", "space_group": "Fm-3m", "share_of_atoms": 0.5, "formation_energy_eV_per_atom": -0.995, "structure_is_from": "the Materials Project"}, {"formula": "Sc2RuRh", "space_group": "Fm-3m", "share_of_atoms": 0.5, "formation_energy_eV_per_atom": -0.853, "structure_is_from": "the Materials Project"}], "energy_above_that_mixture_meV_per_atom": 26}, "structure": {"cell": {"a": 6.182}, "sites": [["Sc", "4a", 0, 0, 0], ["Ru", "4c", 0.25, 0.25, 0.25], ["Rh", "4d", 0.75, 0.75, 0.75], ["Al", "4b", 0.5, 0.5, 0.5]], "relaxed_in": "r²SCAN", "before_relaxation": {"source": "a calculated one from the Open Quantum Materials Database", "space_group": "F-43m", "cell": {"a": 6.226}, "sites": [["Sc", "4a", 0, 0, 0], ["Ru", "4c", 0.25, 0.25, 0.25], ["Rh", "4d", 0.75, 0.75, 0.75], ["Al", "4b", 0.5, 0.5, 0.5]]}}, "notes_on_the_results": {"notes": ["No lower state came from starting with parallel or opposed spins."]}, "run_times": {"relaxation_and_ground_state": ["The learned potential PET-MAD, first guess at the structure, which DFT may not use (4 atoms): 7 s on 4 vCPUs (AMD EPYC).", "r²SCAN single point, 7 runs: from 4 s (4 atoms, 8×8×8 k-mesh, light settings) to 14 s (8 atoms, 256 k-points, spin-polarised, light settings) on 4 vCPUs, summing to 57 s.", "r²SCAN relaxation, 2 runs (4 atoms, 4 steps): 6 s (9×9×9 k-mesh) and 15 s (15×15×15 k-mesh) on 4 vCPUs (Intel Xeon).", "r²SCAN single point with band energies (4 atoms, 9×9×9 k-mesh, bands at 132 k-points): 7 s on 4 vCPUs (AMD EPYC).", "Together these used 6.1 vCPU-minutes."]}}